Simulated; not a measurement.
{"formula": "SrInGa2", "space_group": "Pnma", "property": "Bader charges", "method": {"name": "r²SCAN, with Bader's analysis of the density", "program": "our DFT code", "known_error": "In our tests on over 100 crystals, our DFT code's and VASP's mean charges of an element differed by 0.01 e in the median, and by about 0.3 e at most, in perchlorates, where our DFT code's match a calculation with all the electrons."}, "notes": ["Sites are numbered by element in the order of the structure's list, and are given only where an element's atoms differ by 0.05 e or more.", "A Bader charge is not an oxidation state: in a salt it's usually smaller, and in an alloy it also counts how the atoms share the space.", "Our own script averages the atoms' charges, and gives any maximum of the density on a bond between two like atoms of a non-metal or metalloid to those atoms.", "Electrons between the atoms, as in an electride, count as an atom's unless the density has a maximum there."], "structure": {"cell": {"a": 7.63, "b": 4.444, "c": 11.775}, "sites": [["Sr", "4c", 0.1363, 0.25, 0.1371], ["In", "4c", 0.1568, 0.25, 0.4407], ["Ga", "4c", 0.0304, 0.25, 0.6618], ["Ga", "4c", 0.1866, 0.25, 0.849]], "relaxed_in": "r²SCAN", "starting_structure": "a calculated one from the Alexandria database"}, "values": {"mean_charges_e": {"Sr": 1.38, "In": -0.16, "Ga": -0.61}, "charges_of_unlike_sites_e": {"Ga1": -0.54, "Ga2": -0.67}, "mean_basin_volumes_Å3": {"Sr": 20.7, "In": 27.6, "Ga": 25.8}}, "ground_state": {"method": "r²SCAN", "program": "our DFT code", "energy_above_hull_meV_per_atom": 30, "magnetic_order": "none"}, "run_times": {"this_property": ["Our DFT code, r²SCAN single point with Bader charges (16 atoms, 240 k-points): 27 s on 16 vCPUs (Intel Xeon)."]}}